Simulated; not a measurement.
{"property": "core-level binding energies and their shifts (XPS)", "surface": "α-quartz SiO₂(0001) with 9.7 geminal silanols per nm²", "species": "TaCl5 (tantalum pentachloride), adsorbed whole. Its Ta is bonded to 1 O of the surface. It accepts 1 hydrogen bond.", "series": ["Core levels after adsorption of compounds of Ta on α-quartz SiO₂(0001) with 9.7 geminal silanols per nm², changing the ligands", "Core levels after adsorption of the compounds MCl5 on α-quartz SiO₂(0001) with 9.7 geminal silanols per nm², changing the central atom M", "Core levels after adsorption of TaCl5 on hydroxylated SiO₂, changing its form and face"], "slab": "The slab was cut from the bulk crystal, with five planes of Si. Its lowest layers are held at the bulk's places, and their cut bonds are capped with OH. Its top was annealed with the learned potential PET-MAD-S 1.6, and r²SCAN+rVV10 then chose among several forms. Here its cell has 35 Si, 84 O, 28 H, Ta and 5 Cl in all, on 1.44 nm², which makes 0.70 of the added species per nm².", "definition": "A binding energy is the energy that takes one electron out of that atom's core shell, with the other electrons relaxed and the nuclei held, as in the main line of an X-ray photoelectron spectrum (XPS). It counts from the clean face's vacuum level, with the substrate's own lines held where they are on the clean face, as spectra are aligned in practice. A measured spectrum counts from the sample's Fermi level, and so lies several eV lower, so it's the distances between the lines here, the substrate's included, that compare with one. A shift is this line less the other, so that a positive one is a higher binding energy. Its initial-state part is the change in the depth of the shell's Kohn–Sham level without a hole, and its final-state part is the rest, which is negative where the hole is better screened. Satellites, multiplets and vibrations are left out.", "method": "Plane-wave PAW DFT in VASP 6.6.1, in r²SCAN, HSE06 and PBEsol, all on that one structure, with a cutoff of 450 eV, real-space projectors, Gaussian smearing of 0.05 eV, the Γ point, and the Coulomb kernel cut off across the vacuum. The PAW files are Si_GW, O, H, Ta_pv and Cl_GW. Each energy is the difference of two self-consistent total energies, with and without the hole (ΔSCF). The hole is spherical and has no spin, and the rest of the core is frozen. The runs have no spin. The electron leaves the slab. Our own classical correction turns the thin slab, with a hole in every cell, into a thick solid with one hole. It treats the hole as a charge in a layered dielectric (after Komsa and Pasquarello, Phys. Rev. Lett. 110, 095505, 2013), whose permittivity is the slab's own answer to a field in r²SCAN. With a hole the bands' fillings are held, with few or no empty bands, so VASP's warnings of too few bands and of their order are expected. The energy is minimised until a step gains under 3 meV, or for at most 16 steps (twice, if those still gain over 30), in PBEsol from the ground state's orbitals, and then in each other functional from the last one's. That aims at the state which grows out of the ground state, though where the hole pulls an empty level down, electrons can drift into it. Charges are Bader's, from critic2, and count the hole's own. They're only a rough guide to a shift, since a hole makes its atom's basin swell, and the border between two atoms of one element moves easily. So a species' gain of Bader electrons overstates what the hole draws from the slab, most of all where its atom is bonded to the surface. A bond here is a distance within about 0.4 Å of the sum of two covalent radii.", "scale": "The calculation gives only differences, so each functional is made to match one measured line of each element, which no shift depends on: Ta 4f7/2 at 21.6 eV from the Fermi level in tantalum (as given by the X-Ray Data Booklet), with HSE06 made to match r²SCAN on TaCl5 gas instead; Cl 2p3/2 at 207.39 eV in HCl gas (as given by Beach, 1985); O 1s at 539.9 eV in H2O gas (as given by Ozaki et al., 2016); Si 2p3/2 at 107.1 eV in SiH4 gas (our estimate from the 107.3 eV that Ozaki et al., 2016 give for Si 2p, which we take for the doublet's centre). ", "known_errors": "Our lab check was on OH, water and small molecules on oxides, half of them on TiO₂. r²SCAN missed 14 measured shifts between two lines of one element in one sample by 0.30 eV on average, or 11% of their mean size (HSE06 by 0.31 eV and PBEsol by 0.29 eV), and by 1.1 at most, and had the right sign in 14 of the 14 of 0.2 eV or more. It missed 4 distances between lines of unlike elements by 0.34 eV on average, or 0.16% (HSE06 by 0.26 eV and PBEsol by 0.53 eV), and by 0.5 at most. That met our own marks. It had no case like this one, with such a species on this sort of substrate, so these values' errors may be larger. A transition metal's own line in a compound is less sure: r²SCAN missed 6 measured shifts of Ti, Cr, Fe and Co between gases by 0.45 eV on average, or 18% (HSE06 by 0.30 eV). The scale of Ta is set in a metallic crystal, and carries over to other materials less well. On such scales r²SCAN's binding energies of gases were off from measurements by -0.1 to +0.1 eV for Sn, -1.2 to -0.3 eV for Ti, -1.1 to -0.3 eV for Cr, +0.3 to +0.4 eV for Fe and +0.2 to +0.9 eV for Co (at most 0.3%), and no other element was tested. A distance between such a line and another element's has that error too, and shifts between like compounds should be surer. On the molecules by which we chose the PAW files, r²SCAN's shifts differed on average from those of all-electron PySCF, whose whole core relaxes, by 0.19 eV for Ta (6%; 3 molecules; 0.07 eV in the final-state part alone), 0.09 eV for Cl (3%; 7 molecules; 0.03 eV in the final-state part alone), 0.03 eV for O (2%; 8 molecules; 0.05 eV in the final-state part alone) and 0.18 eV for Si (7%; 6 molecules; 0.11 eV in the final-state part alone). In tests on a few insulators and semiconductors, a line moved by 0.03 eV on average and 0.16 at most with the holes twice as far apart, at the same coverage (21 holes, in PBEsol); by 0.03 eV on average and 0.10 at most with a thicker slab (9 holes, in PBEsol); by 0.01 eV on average and 0.08 at most with a finer k-mesh (15 holes, in PBEsol); by 0.03 eV on average and 0.13 at most with a cutoff of 600 eV and exact projectors (9 holes, in r²SCAN). Between our thin slabs of one compound, the distance of the substrate's own lines from each other varies by up to about 0.4 eV (0.7 in SrTiO₃). No shift of a surface species from a free molecule was checked against measurements, and such a one also has the error of the face's vacuum level. The lines are for this coverage, and include the field of the species in the other cells. In three PBEsol tests outside metals, a quarter of the coverage moved a line by 0.14 to 0.37 eV, or 14 to 27% of the species' change to the vacuum level. A line also depends on its structure: bonds 0.02 Å shorter moved one molecule's Hf 4f by 0.22 eV.", "substrate": {"about": "Its own lines are of a hole on one atom near the clean slab's middle, which is only 5 Å under its outermost atoms, moved by their initial-state shifts to the mean of that element's atoms there.", "binding_energy_eV": {"Si 2p3/2": {"r²SCAN": 108.69, "HSE06": 108.74, "PBEsol": 108.44}, "O 1s": {"r²SCAN": 538.0, "HSE06": 537.98, "PBEsol": 537.98}}, "electronic_permittivity_in_the_slab's_middle_in_r²SCAN": 2.4, "change_of_the_vacuum_level_from_the_clean_face's_in_r²SCAN_eV": 0.22}, "lines": [{"line": "Ta 4f7/2", "atom": "Ta1", "which_is": "Ta in TaCl5, bonded to 5 Cl, and to O of the surface", "atoms_like_it_with_itself": 1, "bond_lengths_ang": {"Cl": [2.26, 2.31, 2.31, 2.34, 2.38], "surface O": [2.28]}, "height_over_the_clean_face's_outermost_heavy_atom_ang": 2.5, "binding_energy_eV": {"r²SCAN": 33.04, "HSE06": 33.09, "PBEsol": 32.37}, "shifts": [{"from": "free TaCl5's Ta bonded to 5 Cl", "eV": {"r²SCAN": -0.8, "HSE06": -0.76, "PBEsol": -0.88}, "initial-state_part_in_r²SCAN_eV": -0.04, "final-state_part_in_r²SCAN_eV": -0.76}], "in_r²SCAN": {"bader_charge_without_and_with_the_hole_e": [2.57, 2.28], "species'_gain_of_bader_electrons_with_the_hole": 0.15, "correction_for_the_hole's_images_already_included_eV": 2.68}}, {"line": "Cl 2p3/2", "atom": "Cl2", "which_is": "Cl in TaCl5, bonded to Ta", "atoms_like_it_with_itself": 4, "bond_lengths_ang": {"Ta": [2.31]}, "height_over_the_clean_face's_outermost_heavy_atom_ang": 2.5, "binding_energy_eV": {"r²SCAN": 204.75, "HSE06": 204.79, "PBEsol": 204.73}, "shifts": [{"from": "free TaCl5's Cl bonded to Ta (the mean of 5 such atoms, at 205.97 eV in r²SCAN, which lie from 205.54 to 206.26)", "eV": {"r²SCAN": -1.21, "HSE06": -1.22, "PBEsol": -1.24}, "initial-state_part_in_r²SCAN_eV": -0.49, "final-state_part_in_r²SCAN_eV": -0.72}], "in_r²SCAN": {"bader_charge_without_and_with_the_hole_e": [-0.51, 0.1], "species'_gain_of_bader_electrons_with_the_hole": 0.08, "range_of_the_like_atoms'_initial-state_shifts_from_this_one_eV": [-0.05, 0.03], "correction_for_the_hole's_images_already_included_eV": 2.67}}, {"line": "Cl 2p3/2", "atom": "Cl3", "which_is": "Cl in TaCl5, bonded to Ta", "atoms_like_it_with_itself": 1, "bond_lengths_ang": {"Ta": [2.26]}, "height_over_the_clean_face's_outermost_heavy_atom_ang": 4.7, "binding_energy_eV": {"r²SCAN": 205.29, "HSE06": 205.34, "PBEsol": 205.23}, "shifts": [{"from": "free TaCl5's Cl bonded to Ta (the mean of 5 such atoms, at 205.97 eV in r²SCAN, which lie from 205.54 to 206.26)", "eV": {"r²SCAN": -0.68, "HSE06": -0.66, "PBEsol": -0.74}, "initial-state_part_in_r²SCAN_eV": 0.02, "final-state_part_in_r²SCAN_eV": -0.7}], "in_r²SCAN": {"bader_charge_without_and_with_the_hole_e": [-0.46, 0.14], "species'_gain_of_bader_electrons_with_the_hole": 0.11, "correction_for_the_hole's_images_already_included_eV": 2.77}}, {"line": "O 1s", "atom": "O4", "which_is": "surface O bonded to H and Si, and to Ta of the species", "atoms_like_it_with_itself": 1, "bond_lengths_ang": {"H": [0.99], "Si": [1.68], "species Ta": [2.28]}, "hydrogen_bonds": ["donated to O, 1.84 Å from the H"], "height_over_the_clean_face's_outermost_heavy_atom_ang": 0.2, "binding_energy_eV": {"r²SCAN": 539.09, "HSE06": 539.1, "PBEsol": 538.97}, "shifts": [{"from": "the substrate's own line", "eV": {"r²SCAN": 1.08, "HSE06": 1.12, "PBEsol": 0.99}, "initial-state_part_in_r²SCAN_eV": 1.24, "final-state_part_in_r²SCAN_eV": -0.16}], "in_r²SCAN": {"bader_charge_without_and_with_the_hole_e": [-1.48, -0.91], "correction_for_the_hole's_images_already_included_eV": 2.5}}], "agreement_of_the_functionals": {"shifts_whose_sign_they_agree_on": 4, "shifts_whose_sign_they_disagree_on": 0, "their_mean_span": "0.09 eV, or 9% of the shifts' mean size"}, "clean_face's_top_atoms'_binding_energies_in_r²SCAN_eV": ["O bonded to H and Si, 0.3 Å deep: 538.32", "O bonded to 2 Si, 1.5 Å deep: 538.17", "O bonded to 2 Si, 2.3 Å deep: 538.12"], "structure": {"about": "In Å, with z along the outward normal. The atoms with lines are numbered, and the rest of the species and the slab's nearest atoms follow.", "cell_ang": [[12.878, 0.0, 0.0], [-6.439, 11.153, 0.0], [0.0, 0.0, 24.0]], "atoms": ["Ta1 0.00 0.00 0.00", "Cl2 -2.02 -1.13 0.03", "Cl3 0.17 0.43 2.21", "O4 -0.21 -0.19 -2.26", "Cl 2.00 1.03 -0.65", "Cl 1.10 -2.03 0.05", "Cl -1.20 2.01 -0.44", "H -1.17 -0.15 -2.51", "Si 0.81 -0.64 -3.51", "H 0.09 2.63 -2.07", "O -0.18 -0.80 -4.77", "O 1.68 -1.90 -3.03", "O 1.93 0.44 -3.93", "H 1.27 -2.72 -2.67", "O -2.98 -0.18 -2.89", "H -3.41 -1.02 -2.61", "H 2.61 3.42 -2.41", "O 0.56 3.07 -2.81", "H 3.53 -1.38 -2.46", "H 4.79 0.59 -2.52", "O -1.64 -2.76 -3.97", "O 0.83 -4.41 -2.46", "O -3.81 -2.77 -2.48", "O 3.56 3.63 -2.44"]}, "run_times": ["the ground state of a slab in VASP, in PBEsol and then r²SCAN and then HSE06, with its answer to a field (153 atoms): 3,116 s on 16 vCPUs (AMD EPYC).", "a core hole of a slab in VASP, in PBEsol and then r²SCAN and then HSE06, 4 runs (153 atoms): 905 to 1,788 s each on 16 vCPUs (AMD EPYC, Intel Xeon)."]}